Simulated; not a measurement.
{"formula": "CrNi2Rh3", "space_group": "Cmmm", "property": "relaxed structure and formation energy", "method": {"name": "r²SCAN", "program": "dft", "known_error": "On magnetic metals in our tests, it missed measured formation enthalpies by 0.08 eV per atom and volumes by 2% on average. Its competing phases and elements may have used any of our builds. Put on one zero, their energies agreed within 0.13 meV per atom in nine of ten, but about one magnetic run in fifty ended in another state."}, "notes": ["A learned potential took the relaxation's first steps, and DFT finished it. No distortion of lower symmetry was looked for, except any that an order of spins or orbitals brings, so the crystal may be unstable against one.", "The hull is built from a list of measured and predicted phases of these elements, in the same method. Most of those were relaxed by a learned potential and then loosely by DFT, which in a few left the potential's cell as it was.", "In our tests the cohesive energies of 22 transition metals missed by 0.4 eV per atom on average, and a compound carries its elements' errors in proportion.", "The states at the Fermi level are averaged over about 0.1 eV.", "A label such as Ni1 counts that element's sites, in the structure's order.", "The formation energy is relative to antiferromagnetic bcc Cr, ferromagnetic fcc Ni and fcc Rh.", "Our list of phases has no other structure of this formula, so none was compared.", "r²SCAN puts the magnetic metals Cr, Fe and Co too low in energy beside many of their compounds, so one that has been made can seem unstable, most of all where that element is among its competing phases. In our tests, the formation energies of CoSb, Co₂P, Zr₂Co, HfCo₂, FeGe, FeSi and Cr₃Si lay about 0.1 to 0.2 eV per atom above measured ones, but those of Pt's alloys with Cr or Fe (CrPt₃, FePt, FePt₃ and Fe₃Pt) lay about as far below.", "r²SCAN can give a metal moments that are too large, or that the real one lacks, and can choose the wrong order."], "values": {"formation_energy_eV_per_atom": -0.032, "energy_above_hull_meV_per_atom": 71, "cohesive_energy_eV_per_atom": 4.88, "band_gap_eV": 0.0, "states_at_fermi_level_per_eV_per_atom": 0.97, "unenhanced_sommerfeld_coefficient_mJ_per_K2_per_mol_of_atoms": 2.29, "density_g_per_cm3": 10.4, "volume_Å3_per_atom": 12.72, "magnetic_order": "ferrimagnetic", "kind_of_order_is_decided_in_this_method": true, "net_moment_μB_per_formula_unit": 0.57, "dimensions_of_bonding": 3, "is_polar": false, "nearest_neighbours_Å": {"Cr–Rh": 2.56, "Ni–Rh": 2.57}, "neighbours": {"Cr": "8 Rh (2 at 2.56, 4 at 2.60 and 2 at 2.67 Å), 2 Ni at 2.60 Å and 2 Cr at 2.80 Å [cuboctahedron]", "Ni1": "8 Rh (4 at 2.59 and 4 at 2.63 Å) and 4 Cr at 2.60 Å [cuboctahedron]", "Ni2": "8 Rh (4 at 2.57 and 4 at 2.60 Å) and 4 Ni at 2.70 Å [cuboctahedron]", "Ni3": "8 Rh (2 at 2.57 and 6 at 2.61 Å) and 4 Ni (2 at 2.59 and 2 at 2.70 Å) [cuboctahedron]", "Rh1": "2 Cr at 2.56 Å, 6 Ni (2 at 2.57, 2 at 2.61 and 2 at 2.63 Å) and 4 Rh at 2.66 Å [cuboctahedron]", "Rh2": "5 Ni at 2.57 to 2.61 Å, 3 Cr (2 at 2.60 and 1 at 2.67 Å) and 4 Rh (2 at 2.66 and 2 at 2.67 Å) [cuboctahedron]"}, "lowest_mixture_of_other_formulas": [{"formula": "CrRh3", "space_group": "Pm-3m", "share_of_atoms": 0.667, "formation_energy_eV_per_atom": -0.155, "structure_is_from": "the Materials Project"}, {"formula": "Ni", "share_of_atoms": 0.333}], "energy_above_that_mixture_meV_per_atom": 71}, "structure": {"cell": {"a": 3.768, "b": 11.302, "c": 7.168}, "sites": [["Cr", "4i", 0, 0.3415, 0], ["Ni", "2a", 0, 0, 0], ["Ni", "2d", 0, 0, 0.5], ["Ni", "4j", 0, 0.3286, 0.5], ["Rh", "4l", 0, 0.5, 0.2554], ["Rh", "8n", 0, 0.1663, 0.2491]], "relaxed_in": "r²SCAN", "before_relaxation": {"source": "a calculated one from the Alexandria database", "space_group": "Cmmm", "cell": {"a": 3.784, "b": 11.371, "c": 7.206}, "sites": [["Cr", "4i", 0, 0.3392, 0], ["Ni", "2a", 0, 0, 0], ["Ni", "2d", 0, 0, 0.5], ["Ni", "4j", 0, 0.3293, 0.5], ["Rh", "4l", 0, 0.5, 0.2515], ["Rh", "8n", 0, 0.1673, 0.2438]]}}, "run_times": {"relaxation_and_ground_state": ["The learned potential PET-OMat, first guess at the structure, which DFT may not use (12 atoms): 12 s on 4 vCPUs (AMD EPYC).", "r²SCAN single point, 2 runs (12 atoms): 28 s (288 k-points, light settings) and 33 s (72 k-points, spin-polarised) on 4 vCPUs (Intel Xeon).", "r²SCAN single point, 23 runs (spin-polarised): from 7 s (12 atoms, 288 k-points, light settings) to 92 s (24 atoms, 162 k-points, light settings) on 16 vCPUs, summing to 17 min.", "r²SCAN relaxation, 3 runs (12 atoms, spin-polarised): from 15 s (240 k-points, 6 steps) to 22 s (240 k-points, 7 steps) on 16 vCPUs (AMD EPYC), summing to 58 s.", "r²SCAN single point, 7 runs (24 atoms, spin-polarised, light settings): from 66 s (192 k-points) to 8.2 min (144 k-points) on 16 vCPUs, summing to 18 min.", "r²SCAN single point (24 atoms, 144 k-points, spin-polarised, light settings): 7.5 min on 32 vCPUs (Intel Xeon).", "r²SCAN single point, with its SCF unconverged (24 atoms, 144 k-points, spin-polarised, light settings): 3.2 min on 16 vCPUs (AMD EPYC).", "r²SCAN single point with band energies (12 atoms, 600 k-points, bands at 235 k-points, spin-polarised): 26 s on 16 vCPUs (AMD EPYC).", "Together these used 15 vCPU-hours."]}}